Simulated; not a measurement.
{"formula": "C4H12N2O6V2", "space_group": "P2_1/c", "property": "surface energy and band edges", "of": {"face": "(1 0 1)", "termination": "half a plane of O2H2, with H (out of VCNH) at 0.26 Å, H (out of COH3) at 0.58 Å, COH2 (out of COH3) at 1.05 Å, VCN (out of VCNH) at 1.29 Å, half a plane of O2H2 at 1.50 Å and O2H2 at 1.81 Å beneath it as cut"}, "method": {"name": "r²SCAN+U+rVV10 (U = 1 eV on V) on a slab, with HSE06 for the band edges that are marked so", "program": "dft", "known_error": "In our tests on ten faces, ionisation energies were on average 0.4 eV off in HSE06 and 0.8 in r²SCAN, and up to 1.1 and 1.7 too low (MgO), and seven faces' affinities 0.3 and 0.4 eV off on average, and up to 0.9 and 1.2; the surface energy is untested. No slab in those tests had a U."}, "notes": ["The band edges are the crystal's own, and leave out the face's states in the gap.", "Layers, chains or molecules can stay where the learned potential left them, with forces under the limit, so the outer atoms' moves are unsure.", "The cut isn't flat, but goes round some atoms.", "With a U, the d or f electrons at a face may have several states, and no other was sought.", "The slab is bare and stoichiometric. A learned potential (PET-OMat) chose its cut and starting positions, from which r²SCAN+U+rVV10 relaxed it, with its middle held. A reconstruction may have been missed.", "The remaining notes are on the crystal's structure and ground state.", "In our tests on oxides, the gap in r²SCAN with a U missed measured ones by 0.5 eV on average, and was about as often too wide as too narrow."], "caution": "Some of these results are doubtful; see the notes after them.", "values": {"surface_energy_J_per_m2": null, "ionisation_energy_eV": 7.14, "electron_affinity_eV": 3.43, "ionisation_energy_hse06_eV": 7.92, "electron_affinity_hse06_eV": 2.99, "gap_at_face_eV": 0.28, "filled_surface_states_above_valence_top_eV": 1.2, "empty_surface_states_below_conduction_bottom_eV": 2.22, "tensile_surface_stress_averaged_over_directions_N_per_m": 0.1, "outer_atoms_move_out_from_slab_middle_A": {"H": 0.24, "O": -0.11}}, "structure": {"cell": {"a": 6.004, "b": 14.129, "c": 5.482, "beta": 101.82}, "sites": [["N", "4e", 0.1425, 0.0777, 0.4595], ["H", "4e", 0.0314, 0.6543, 0.808], ["H", "4e", 0.0431, 0.1111, 0.3013], ["H", "4e", 0.125, 0.0554, 0.8323], ["H", "4e", 0.2882, 0.1178, 0.5124], ["H", "4e", 0.2913, 0.5197, 0.7527], ["H", "4e", 0.3143, 0.5486, 0.0735], ["V", "4e", 0.4186, 0.6913, 0.4831], ["C", "4e", -0.0118, 0.5808, 0.8367], ["C", "4e", 0.2012, 0.5217, 0.9058], ["O", "4e", 0.1424, 0.6739, 0.3939], ["O", "4e", 0.4484, 0.1001, 0.0958], ["O", "4e", 0.5033, 0.2062, 0.681]], "relaxed_in": "r²SCAN+U+rVV10 (U = 1 eV on V)", "starting_structure": "a measured one from the Crystallography Open Database", "slab": {"atoms": 260, "thickness_A": 18.1, "surface_cell": {"a": 8.92, "b": 14.13, "gamma": 90.0}}}, "ground_state": {"method": "r²SCAN+U+rVV10", "program": "dft", "energy_above_hull_meV_per_atom": 138, "magnetic_order": "none"}, "notes_on_the_results": {"notes": ["Relaxed in a learned potential, the crystal would itself distort in this face's cell. That may have lowered the surface energy by up to 0.11 J/m², so it isn't given as a value. The slab's free planes may have distorted too, so its other values are less sure.", "Relaxing forms new H–O bonds of 0.98 Å in place of severed ones.", "It moves H atoms by up to 1.4 Å, so the values are of a face that has rearranged, and may no longer end as it was cut.", "The cut breaks 1.6 V–O (1.82 Å) bonds per nm², besides 3.2 H–O (1.64 Å) contacts and 1.6 H···O (1.90 Å) hydrogen bonds, for the two new faces together."]}, "run_times": {"this_property": ["The learned potential PET-OMat, first guess at the structure, which DFT may not use (52 atoms): 18 s on 4 vCPUs (AMD EPYC).", "The learned potential PET-OMat, screening and relaxations of candidate slabs, 5 runs: from 15 s (at most 128 atoms) to 39 min (at most 200 atoms, 8 faces) on 16 vCPUs (AMD EPYC), summing to 75 min.", "r²SCAN+U+rVV10 relaxation in a fixed cell, 3 runs (cell with vacuum): from 68 s (104 atoms, 6 k-points, 9 steps) to 8.2 min (260 atoms, 6 k-points, 13 steps) on 16 vCPUs, summing to 13 min.", "r²SCAN+U+rVV10 single point, 6 runs: from 19 s (52 atoms, 80 k-points) to 2.5 min (260 atoms, 8 k-points, cell with vacuum) on 16 vCPUs, summing to 5.5 min.", "r²SCAN+U+rVV10 single point with band energies, 3 runs: from 7 s (52 atoms, 12 k-points, bands at 1 k-point) to 3.8 min (260 atoms, 8 k-points, bands at 14 k-points, cell with vacuum) on 16 vCPUs (AMD EPYC), summing to 4.0 min.", "HSE06 single point with band energies (52 atoms, 12 k-points, bands at 1 k-point): 19 s on 16 vCPUs (AMD EPYC).", "HSE06 single point (156 atoms, 4 k-points, cell with vacuum): 3.3 min on 16 vCPUs (AMD EPYC).", "Together these used 27 vCPU-hours.", "These runs were for 2 cuts of its faces together."]}}